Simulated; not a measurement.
{"formula": "Na5LuW4O16", "space_group": "I4_1/a", "property": "refractive index and optical absorption", "method": {"name": "r²SCAN by independent particles, moved to HSE06's gap, without excitons, local fields, phonons or spin–orbit coupling", "program": "dft", "known_error": "In our tests on 54 crystals with direct gaps over 1.2 eV, it missed the refractive index measured below the gap by 3% on average, while Abbe numbers were about a quarter too high, and absorption near the edge was often only half the measured."}, "notes": ["If p, d or f levels of W form a band edge, spin–orbit coupling mixes them, which can brighten a weak or forbidden transition, though not one that parity forbids.", "r²SCAN puts lutetium's filled 4f level too high, so it may form the valence top here or mix into it, where a real crystal's doesn't.", "The onsets share the error of HSE06's gap. In our tests on 35 oxides of early transition metals to which it gave over 4 eV, HSE06's gap was always wider than the measured one, mostly an edge of absorption, by 1.0 eV on average.", "The remaining notes are on the crystal's structure and ground state.", "In a wide-gap oxide of Ti, V, Nb, Ta, Mo or W, the gap in r²SCAN is typically 0 to 15% below the measured edge of absorption, by our tests."], "values": {"refractive_index_at_long_wavelengths": 1.85, "electronic_permittivity": 3.42, "refractive_index_at_589_nm": 1.88, "birefringence_at_long_wavelengths": 0.003, "birefringence_at_589_nm": 0.004, "abbe_number": 38, "onset_of_direct_absorption_at_1_per_μm_eV": 6.21, "onset_above_band_gap_eV": 0.11, "onset_of_direct_absorption_at_10_per_μm_eV": 6.35, "direct_absorption_at_589_nm_per_μm": 0, "efficiency_of_an_ideal_solar_cell_0.5_μm_thick_by_direct_absorption_percent": 0.0}, "structure": {"origin_choice": 2, "cell": {"a": 11.376, "c": 11.202}, "sites": [["Na", "4a", 0, 0.25, 0.125], ["Na", "16f", 0.119, 0.0441, 0.8457], ["Lu", "4b", 0, 0.25, 0.625], ["W", "16f", 0.0915, 0.0665, 0.3665], ["O", "16f", 0.0315, 0.3975, 0.2757], ["O", "16f", 0.0604, 0.3635, 0.786], ["O", "16f", 0.0791, 0.4261, 0.557], ["O", "16f", 0.1837, 0.4644, 0.9785]], "relaxed_in": "r²SCAN", "starting_structure": "a calculated one from the Materials Project"}, "ground_state": {"method": "r²SCAN", "program": "dft", "energy_above_hull_meV_per_atom": 0, "magnetic_order": "none"}, "notes_on_the_results": {"notes": ["Every transition is moved up by 1.11 eV, which makes the least direct gap 6.10 eV, as in HSE06. That is also its band gap.", "The transition across r²SCAN's least direct gap, at Γ, is forbidden or nearly so: its Kane energy 2|p|²/m is under 0.01 eV. The first transition at that point whose mean Kane energy is 1 eV or more lies 0.51 eV higher.", "The polarisations' onsets lie close together: their spread, from where one reaches 1 per μm to where all do, is 0.04 eV.", "Up to 13 eV, the mean ε₂, smoothed by 0.1 eV, has peaks of 6.6 at 7.0 eV and 4.7 at 9.7 eV."]}, "run_times": {"this_property": ["HSE06 single point with band energies (52 atoms, 2×2×2 k-mesh, bands at 1 k-point): 21 s on 32 vCPUs (AMD EPYC).", "r²SCAN single point with independent-particle optics (52 atoms, 3×3×3 k-mesh, 427 bands, k·p interpolation between the k-points): 66 s on 16 vCPUs (AMD EPYC).", "r²SCAN single point with independent-particle optics (52 atoms, 3×3×3 k-mesh, 1 k-point for the optics, 147 empty bands): 29 s on 16 vCPUs (AMD EPYC).", "Together these used 37 vCPU-minutes."]}}